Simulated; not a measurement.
{"formula": "Cd2GeSiP4", "space_group": "I-4", "property": "point defect", "of": {"defect": "Ge on Si's site"}, "method": {"name": "HSE06 supercell at one k-point, with the atoms held where r²SCAN left them after a search in PBEsol, and corrected for its size", "program": "VASP 6.6.1, with our DFT code for the band gap and the permittivities, and pydefect 0.10.1 for the correction", "known_error": "This sort of defect wasn't checked systematically, but donors' levels deeper than 0.1 eV were 0.3 eV from measured ones on average, and anion vacancies' 0.5 eV."}, "notes": ["Charges from +2 to −2 were calculated, in a supercell of 48 atoms whose images lie 10.5 Å apart. There, at one mean-value k-point, away from Γ, VASP relaxed 17 defect structures with PBEsol, and then, with r²SCAN, the best at each charge that the defect held. A relaxation stops, often at its first step in the second functional, once it is predicted to gain under 4 meV more in the first or 8 meV in the second, and that gain is counted. One that runs out of steps may have up to 50 meV left. The size correction (after Kumagai and Oba) uses a static permittivity of 12.5 to 12.8 by axis.", "An electron that might trap itself beside it wasn't sought. Only the nearest neighbours are listed, so longer bonds may be left out.", "The remaining notes are on the crystal's structure and ground state.", "The gap in r²SCAN is typically 20 to 30% too narrow, by our tests."], "structure": {"cell": {"a": 5.728, "c": 10.65}, "sites": [["Cd", "2a", 0, 0, 0], ["Cd", "2c", 0, 0.5, 0.25], ["Ge", "2b", 0, 0, 0.5], ["Si", "2d", 0, 0.5, 0.75], ["P", "8g", 0.2101, 0.2561, 0.628]], "relaxed_in": "r²SCAN", "starting_structure": "a calculated one from the Open Quantum Materials Database"}, "values": {"host_band_gap_eV": 2.08, "stable_charges": [0], "transition_levels": []}, "ground_state": {"method": "r²SCAN", "program": "our DFT code", "energy_above_hull_meV_per_atom": 0, "magnetic_order": "none"}, "notes_on_the_results": {"notes": ["VASP then ran HSE06 on two of the defect's structures and on the perfect cell, with the atoms held. Those are the states that were stable in r²SCAN or might become so, and the hybrid hasn't tested any other charge. The valence-band top is the perfect cell's highest level, moved by r²SCAN's step from its k-point to the true top, and the gap of 2.1 eV is HSE06's by our DFT code.", "The defect is neutral at every Fermi level, with no level found in the gap. No positive state was found to be stable in the gap (though the crossing (+1/0) lies only 0.25 eV inside the valence band). No negative state was found to be stable in the gap.", "Counting from the valence-band top, the study from r²SCAN's energies, in the same gap, has no level in the gap.", "At a charge of 0, it has 4 P at 2.33 Å, where Si had 4 P at 2.26 Å."]}, "run_times": {"this_property": ["Our DFT code, r²SCAN single point (8 atoms, 4×4×4 k-mesh): 10 s on 4 vCPUs (AMD EPYC).", "Our DFT code, HSE06 single point with band energies (8 atoms, 4×4×4 k-mesh, bands at 1 k-point): 28 s on 16 vCPUs (AMD EPYC).", "Our DFT code, r²SCAN single point with band energies (8 atoms, 5×5×5 k-mesh, bands at 4 k-points): 7 s on 4 vCPUs (AMD EPYC).", "Our DFT code, r²SCAN DFPT Γ-point phonons, permittivity and Born charges with their ground state (8 atoms, 5×5×5 k-mesh, further k-points of its own for the field's response): 30 s on 16 vCPUs (AMD EPYC).", "pydefect, finite-size charge corrections, 17 runs: 2 to 3 s each on 4 vCPUs, summing to 36 s.", "Its runs, timed or not, include those on the perfect crystal, and the semilocal search for the defect's structures."]}}